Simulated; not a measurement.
{"formula": "ZnTa2O6", "space_group": "Pbcn", "property": "lattice thermal conductivity", "of": {"temperature_K": 600}, "method": {"name": "the phonons' Boltzmann equation with three-phonon, four-phonon and isotope scattering, and wave-like tunnelling between branches, on forces from r²SCAN", "program": "The DFT code, phono3py 4.13 and FourPhonon 1.3, with our own scripts for the force constants", "known_error": "In our test of r²SCAN near 300 K on 7 crystals with such strongly damped phonons, it was typically a factor of 1.4 from the measured value, and mostly too low."}, "notes": ["The conductivity is a mean over directions, for the perfect lattice as it is at 0 K, whether or not that survives to this temperature.", "The force constants were fitted to the forces in 40 randomly displaced supercells, with Born charges found by perturbation theory with r²SCAN.", "The strongest bonds set the cubic forces' share, which says little of a loosely held atom.", "The carriers' medians are weighted by the heat that each mode carries, and that of the free path needn't be the product of the other two. These medians follow whichever modes still carry the heat, so more scattering can raise them.", "Branches are counted from the lowest at each wavevector.", "The phonons' mesh has 147 wavevectors, and a listed mode's share of the heat is that of all its equivalent wavevectors together. The modes nearest Γ also stand for the longer waves that the mesh misses, so their shares, and those of the lowest frequencies, depend on the mesh. The four-phonon rates are sampled at random, so the lifetime and share of a mode that is scattered mostly that way can be far off.", "Tunnelling between branches is in the conductivity, and is left out of the shares of the heat and of the medians. Tunnelling isn't calculated again for any figure in grains, with one isotope or without four-phonon scattering.", "The grains' walls are taken to scatter every phonon.", "Wavevectors q are in the reciprocal axes of the conventional cell.", "The values leave out spin–orbit coupling.", "The remaining notes are on the crystal's structure and ground state.", "In a wide-gap oxide of Ti, V, Nb, Ta, Mo or W, the gap in r²SCAN is typically 0 to 15% below the measured edge of absorption, by our tests."], "caution": "Some of these results are doubtful; see the notes after them.", "values": {"conductivity_W_per_m_K": 2.0, "conductivity_by_axis_W_per_m_K": {"a": 2.0, "b": 1.6, "c": 2.4}, "isotopically_pure_conductivity_W_per_m_K": 2.0, "conductivity_in_100_nm_grains_W_per_m_K": 1.8, "lattice_thermal_diffusivity_mm2_per_s": 0.59, "isochoric_heat_capacity_MJ_per_m3_K": 3.38, "heat_carriers": {"median_free_path_nm": 9.0, "median_speed_km_per_s": 2.3, "median_lifetime_ps": 3.0, "percent_of_heat_capacity_that_carries_half_the_heat": 0.57}, "frequency_below_which_heat_is_carried_cm-1": {"50%": 55, "90%": 295}, "percent_of_heat_by_frequency_cm-1": {"0 to 50": 40, "50 to 100": 32, "100 to 150": 8, "150 to 200": 4, "200 to 250": 3, "250 to 300": 3, "300 to 350": 1, "350 to 400": 1, "400 to 450": 2, "450 to 500": 1, "over 500": 4}, "percent_of_heat_by_branch": {"1": 19, "2": 18, "3": 4, "4": 8, "5": 5, "6": 7, "7 to 108": 40}, "modes_that_carry_the_most_heat": [{"branch": 1, "at": "q = (0, 0, 1/7)", "equivalent_wavevectors": 2, "frequency_cm-1": 28, "speed_km_per_s": 2.9, "lifetime_ps": 22, "percent_of_heat": 4.5}, {"branch": 4, "at": "q = (0, 1/3, 0)", "equivalent_wavevectors": 2, "frequency_cm-1": 35, "speed_km_per_s": 5.3, "lifetime_ps": 10, "percent_of_heat": 4.5}, {"branch": 6, "at": "q = (0, 0, 1/7)", "equivalent_wavevectors": 2, "frequency_cm-1": 55, "speed_km_per_s": 5.3, "lifetime_ps": 6.0, "percent_of_heat": 4.2}, {"branch": 2, "at": "q = (0, 1/3, 0)", "equivalent_wavevectors": 2, "frequency_cm-1": 19, "speed_km_per_s": 2.7, "lifetime_ps": 34, "percent_of_heat": 3.7}, {"branch": 1, "at": "q = (1/7, 1/3, 0)", "equivalent_wavevectors": 4, "frequency_cm-1": 31, "speed_km_per_s": 2.4, "lifetime_ps": 14, "percent_of_heat": 3.5}, {"branch": 7, "at": "q = (0, 1/3, 1/7)", "equivalent_wavevectors": 4, "frequency_cm-1": 65, "speed_km_per_s": 4.9, "lifetime_ps": 2.8, "percent_of_heat": 2.7}, {"branch": 5, "at": "q = (1/7, 0, 0)", "equivalent_wavevectors": 2, "frequency_cm-1": 55, "speed_km_per_s": 4.1, "lifetime_ps": 5.5, "percent_of_heat": 2.6}, {"branch": 1, "at": "q = (0, 1/3, 1/7)", "equivalent_wavevectors": 4, "frequency_cm-1": 32, "speed_km_per_s": 2.5, "lifetime_ps": 9.9, "percent_of_heat": 2.4}], "heat_capacity_weighted_anharmonic_linewidth_percent_of_frequency": 6.6, "cubic_forces_at_classical_thermal_displacements_percent_of_harmonic": 20, "four_phonon_percent_of_heat_carrying_phonons_scattering": 16, "tunnelling_percent_of_conductivity": 43}, "structure": {"cell": {"a": 4.707, "b": 17.119, "c": 5.059}, "sites": [["Zn", "4c", 0, 0.1022, 0.25], ["Ta", "4c", 0, 0.444, 0.25], ["Ta", "4c", 0, 0.7802, 0.25], ["O", "8d", 0.2188, 0.4646, 0.5719], ["O", "8d", 0.2299, 0.1286, 0.5987], ["O", "8d", 0.239, 0.2106, 0.0738]], "relaxed_in": "r²SCAN", "starting_structure": "a measured one from the Crystallography Open Database"}, "ground_state": {"method": "r²SCAN", "program": "dft", "energy_above_hull_meV_per_atom": 0, "magnetic_order": "none"}, "notes_on_the_results": {"notes": ["The conductivity would be 11% higher without four-phonon scattering, and unchanged in the relaxation-time approximation.", "Our own correction for the longest sound waves, which phono3py's mesh samples poorly, gives 10% of the conductivity.", "At 600 K its phonons are strongly damped. Heat then also shifts their frequencies, which is left out, and can change the value by a third or more.", "A separate calculation of its harmonic spectrum, by frozen waves, found no imaginary mode at its own wavevectors."]}, "run_times": {"this_property": ["Drawing of randomly displaced supercells: 2 s on 4 vCPUs (AMD EPYC).", "r²SCAN single point, 44 runs: from 15 s (108 atoms, 4 k-points) to 87 s (180 atoms, 4 k-points) on 16 vCPUs, summing to 31 min.", "r²SCAN DFPT permittivity and Born charges with their ground state (36 atoms, 24 k-points, 96-point k-mesh for the field's response in a reduced basis): 5.2 min on 16 vCPUs (Intel Xeon).", "phono3py and FourPhonon, phonon Boltzmann transport with three-phonon scattering and randomly sampled four-phonon processes, after a fit of force constants to given forces (36 atoms, 147 three-phonon q-points): 13 min on 16 vCPUs (AMD EPYC).", "Together these used 13 vCPU-hours."]}}